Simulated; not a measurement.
{"formula": "Ag3BrCl3", "space_group": "P2_1/m", "property": "relaxed structure and formation energy", "method": {"name": "r²SCAN+rVV10", "program": "dft"}, "notes": ["DFT took every step of the relaxation. No distortion of lower symmetry was looked for, except any that an order of spins or orbitals brings, so the crystal may be unstable against one.", "The hull is built from a list of measured and predicted phases of these elements, in the same method. Most of those were relaxed by a learned potential and then loosely by DFT, which in a few left the potential's cell as it was.", "In our tests the cohesive energies of 22 transition metals missed by 0.4 eV per atom on average, and a compound carries its elements' errors in proportion.", "The states at the Fermi level are averaged over about 0.1 eV.", "A label such as Ag1 counts that element's sites, in the structure's order.", "The formation energy is relative to fcc Ag, solid Br₂ and Cl₂ molecules.", "Our list of phases has no other structure of this formula, so none was compared."], "caution": "Some of these results are doubtful; see the notes after them.", "values": {"formation_energy_eV_per_atom": -0.584, "energy_above_hull_meV_per_atom": 12, "cohesive_energy_eV_per_atom": 2.72, "band_gap_eV": 0.0, "states_at_fermi_level_per_eV_per_atom": 0.57, "unenhanced_sommerfeld_coefficient_mJ_per_K2_per_mol_of_atoms": 1.34, "density_g_per_cm3": 5.33, "volume_Å3_per_atom": 22.67, "magnetic_order": "none", "dimensions_of_bonding": 3, "is_polar": false, "nearest_neighbours_Å": {"Ag–Cl": 2.57, "Ag–Br": 2.6}, "neighbours": {"Ag1 and Ag2": "1 Br at 2.63 to 2.72 Å and 5 Cl at 2.64 to 2.85 Å", "Ag3": "5 Cl at 2.57 to 2.97 Å and 1 Br at 2.60 Å [AgCl₅Br octahedron, uneven bonds, angles 87 to 94°]", "Br": "3 Ag (1 at 2.60, 1 at 2.63 and 1 at 2.72 Å)", "Cl1 and Cl2": "5 Ag at 2.63 to 2.97 Å", "Cl3": "5 Ag at 2.57 to 2.85 Å"}, "shortest_distances_of_other_pairs_Å": {"Ag–Ag": 3.67}, "lowest_mixture_of_other_formulas": [{"formula": "Ag3Cl4", "space_group": "P-1", "share_of_atoms": 0.5, "formation_energy_eV_per_atom": -0.66, "structure_is_by_analogy": true}, {"formula": "Ag3Br2Cl2", "space_group": "P-1", "share_of_atoms": 0.5, "formation_energy_eV_per_atom": -0.531, "structure_is_from": "OQMD"}], "energy_above_that_mixture_meV_per_atom": 12, "lower_form_from_a_second_start": {"space_group": "P2_1/m", "cell": {"a": 8.327, "b": 5.849, "c": 7.414, "beta": 117.33}, "sites": [["Ag", "2e", 0.1337, 0.25, 0.447], ["Ag", "2e", 0.1196, 0.25, -0.057], ["Ag", "2e", 0.6276, 0.25, 0.1915], ["Br", "2e", 0.382, 0.25, 0.3205], ["Cl", "2e", 0.3768, 0.25, 0.8203], ["Cl", "2e", 0.8817, 0.25, 0.5658], ["Cl", "2e", 0.8729, 0.25, 0.073]]}}, "structure": {"cell": {"a": 8.46, "b": 5.253, "c": 7.803, "beta": 113.76}, "sites": [["Ag", "2e", 0.1323, 0.25, 0.4451], ["Ag", "2e", 0.124, 0.25, -0.0545], ["Ag", "2e", 0.6186, 0.25, 0.1925], ["Br", "2e", 0.367, 0.25, 0.3038], ["Cl", "2e", 0.382, 0.25, 0.8071], ["Cl", "2e", 0.8916, 0.25, 0.5792], ["Cl", "2e", 0.8639, 0.25, 0.0774]], "relaxed_in": "r²SCAN+rVV10", "before_relaxation": {"source": "a calculated one from the Alexandria database", "space_group": "P2_1/m", "cell": {"a": 8.543, "b": 5.122, "c": 8.682, "beta": 105.96}, "sites": [["Ag", "2e", 0.1298, 0.25, 0.4371], ["Ag", "2e", 0.1747, 0.25, 0.0091], ["Ag", "2e", 0.6415, 0.25, 0.209], ["Br", "2e", 0.3771, 0.25, 0.3094], ["Cl", "2e", 0.3668, 0.25, 0.8107], ["Cl", "2e", 0.8747, 0.25, 0.5466], ["Cl", "2e", 0.8942, 0.25, 0.1]]}}, "notes_on_the_results": {"notes": ["The crystal's relaxation moved far from the starting structure.", "Through their 1 Br and 5 Cl, Ag1 and Ag2 each share edges with 9 Ag, and corners with 4 Ag (Ag–Br/Cl–Ag 170 to 179°). Through its 1 Br and 5 Cl, Ag3 shares edges with 8 Ag, and corners with 6 Ag (Ag–Br/Cl–Ag 175 to 180°).", "Started from a learned potential's guess instead, DFT relaxes the crystal into another form, with space group P2_1/m and 22.91 Å³ per atom, which is 8 meV per atom lower, and which the energy above the hull doesn't count.", "Neighbours in that form: Ag1 and Ag2 have 5 Cl at 2.57 to 2.93 Å and 1 Br at 2.63 to 2.64 Å [AgCl₅Br octahedron, uneven bonds, angles 87 to 93°]. Ag3 has 5 Cl (3 at 2.57 to 2.61 and 2 at 2.93 Å) and 1 Br at 2.63 Å [AgCl₅Br octahedron, uneven bonds]. Br has 3 Ag (2 at 2.63 and 1 at 2.64 Å). Cl1, Cl2 and Cl3 have 5 Ag at 2.57 to 2.93 Å. The shortest Ag–Ag distance is 3.68 Å.", "The other values and the later notes are of the crystal, and not of that form.", "No lower state came from starting with parallel or opposed spins.", "By the formula's charges, there are holes on its Ag or its anions, which r²SCAN+rVV10 may spread too far. So the real crystal may have moments or a gap, as most other salts with such holes do in our calculations."], "on_the_method": {"known_error": "On compounds with a large volume per atom in our tests, it missed measured formation enthalpies by 0.06 eV per atom and volumes by 1.7% on average. Its competing phases and elements may have used any of our builds. Put on one zero, their energies agreed within 0.13 meV per atom in nine of ten, but about one magnetic run in fifty ended in another state."}}, "run_times": {"relaxation_and_ground_state": ["The learned potential PET-MAD, first guess at the structure, which DFT may not use (14 atoms): 11 s on 4 vCPUs (Intel Xeon).", "r²SCAN+rVV10 single point, 5 runs (14 atoms): from 15 s (60 k-points, light settings) to 42 s (30 k-points, spin-polarised) on 4 vCPUs (Intel Xeon), summing to 2.3 min.", "r²SCAN+rVV10 single point, 27 runs: from 6 s (14 atoms, 64 k-points, spin-polarised, light settings) to 31 s (28 atoms, 40 k-points, spin-polarised, light settings) on 16 vCPUs, summing to 8.2 min.", "r²SCAN+rVV10 relaxation, 7 runs (14 atoms): from 7 s (120 k-points, 5 steps) to 31 s (288 k-points, 4 steps) on 16 vCPUs, summing to 2.3 min.", "r²SCAN+rVV10 single point with band energies (14 atoms, 144 k-points, bands at 234 k-points): 38 s on 16 vCPUs (Intel Xeon).", "Together these used 3.1 vCPU-hours."]}}